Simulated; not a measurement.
{"fragment": "SiH3SiH2", "formula": "Si2H5", "face": "Mo(111)", "about": "Part of a network of reactions for the thermal atomic layer deposition of Mo on itself. The slab was cut from the crystal at rev-vdW-DF2's lattice (a = 3.149 Å), and is 9.7 Å thick, with its lowest 50% of atoms held. In rev-vdW-DF2 its surface energy is 8% above that of the lowest face that was tried, (110). In rev-vdW-DF2's tests of this slab with Cl, CO and an adatom, a finer k-mesh than the energies' moved an energy of adsorption by up to 0.03 eV (1.5%), a wider cell (where the site was the same) by 0.010 eV (0.6%), and more held layers by 0.06 eV (3.7%), where the percentages are of those energies' mean size.", "method": "Plane-wave PAW DFT. rev-vdW-DF2 made the structures and vibrations, from starts that learned potentials proposed, and r²SCAN+rVV10, optB88-vdW and RPBE are single points on those structures. optB88-vdW is close kin to rev-vdW-DF2, so their agreement shows little, and RPBE has no dispersion, so it binds large fragments too weakly. A star marks what is adsorbed. Each fragment is alone in its cell on a clean face, where a film that grows is crowded and rough. Energies are electronic, with no zero-point energy unless they say so. The slab is Mo84, with its lowest 42 atoms held, in a cell of 1.20 nm² by 27.5 Å, with a dipole correction. Its k-mesh is 2×2 shifted for structures and 3×3 shifted for energies, which are extrapolated from a Gaussian smearing of 0.2 eV. Each energy had a search for lower electronic states. rev-vdW-DF2's also tested for a magnet, and the other methods have spin only where it found one. Free molecules and solids were relaxed in rev-vdW-DF2 too, in cells and meshes of their own, and each method has one cutoff for them and the slab. Atoms count as bonded within 1.22 times the sum of their covalent radii plus 0.1 Å, and hollows of different stacking aren't told apart. Wavenumbers are with the slab held still, so by the reduced mass the stretch of a bond to one of its atoms is too low, by up to about half where that atom is much the lighter.", "search": "The learned potential PET-MAD relaxed 40 starts, which were made by docking it at random sites. It then tried 16 changes to the lowest. Another learned potential relaxed 96 more starts. DFT relaxed 3 of the proposed structures.", "known_errors": ["Against 9 binding energies of H, O and small molecules on Ru, Rh and Ir, derived from measurements, the mean absolute error was 0.33 eV (29% of the mean size) in rev-vdW-DF2, 0.49 (43%) in r²SCAN+rVV10, 0.33 (29%) in optB88-vdW and 0.29 (25%) in RPBE. In rev-vdW-DF2, all of them were too strong. RPBE's error is mostly that of NH₃ and two alkanes, which it binds too weakly or not at all. In rev-vdW-DF2, 7 differences between them of over 0.2 eV (0.61 on average) were 25% off, and 100% had the right sign. So rev-vdW-DF2 missed our pass mark (0.2 eV and 25%, with differences under 50% off and 85% right in sign). Trends between faces are barely tested. No measured case had a halogen, a precursor or a large ligand, or was on Mo or a compound.", "A random 75 early fragments were searched again, about three times as hard and from another seed. In rev-vdW-DF2 that found a state over 0.1 eV lower (3% of a mean formation energy) in 6 of them, by at most 0.8 eV. The larger ones among them had had about 50 to 65 starts on PET-MAD, where later ones have 112."], "first_starts_that_became_something_else_on_PET-MAD": {"SiH2SiH* + 2 H*": 9, "SiH3Si* + 2 H*": 6, "SiH2SiH2* + H*": 6, "SiH2Si* + 3 H*": 3, "others": 9}, "formation_energy_eV": {"reaction": "2 SiH4(g) → SiH3SiH2* + 1.5 H2(g)", "rev-vdW-DF2": -2.92, "r²SCAN+rVV10": -3.29, "optB88-vdW": -2.65, "RPBE": -2.09, "range": "1.20 eV, 44% of their mean size (0.64 eV without RPBE)", "signs": "agree"}, "in_rev-vdW-DF2": {"bonded": "Si to 7 Mo; H to 1 Mo (×3); Si to 1 Mo", "bonds_to_the_slab_Å": {"Si1–Mo(s)": [2.5, 2.67, 2.69, 2.7, 3.03, 3.05, 3.06], "H2–Mo(s)": [1.94], "H3–Mo(s)": [1.94], "Si4–Mo(s)": [2.65], "H7–Mo(s)": [2.02]}, "own_bonds_Å": {"Si1–H2": 1.65, "Si1–H3": 1.65, "Si1–Si4": 2.43, "Si4–H5": 1.49, "Si4–H6": 1.49, "Si4–H7": 1.59}, "bader_charge_e": -0.68, "bader_charges_e": {"Si1": 0.69, "H2": -0.59, "H3": -0.59, "Si4": 1.73, "H5": -0.64, "H6": -0.64, "H7": -0.64}, "work_function_eV": {"clean": 4.27, "with_it": 4.27}, "d_band_centre_of_the_bonded_atoms_when_clean_eV": -0.17, "largest_move_of_a_slab_atom_Å": 0.14, "wavenumbers_cm-1": "48 113 202 215 229 268 359 443 496 531 549 739 897 1065 1104 1162 1332 1343 1567 2131 2144", "poses_and_their_eV_above_it_on_the_structures_mesh": [["Si to 7 Mo; H to 1 Mo (×3); Si to 1 Mo", 0.0], ["Si to 3 Mo; H to 1 Mo (×3)", 0.91]], "structure_Å": "Si1 0.00 0.00 0.92; H2 -0.88 -1.18 1.67; H3 1.43 -0.36 1.67; Si4 -0.62 1.64 2.61; H5 0.53 2.04 3.48; H6 -1.75 1.16 3.45; H7 -1.14 3.00 1.98; Mo(s) 0.01 0.00 -1.58; Mo(s) 1.69 1.96 -0.69; Mo(s) -2.52 0.51 -0.68; Mo(s) 0.86 -2.45 -0.71; Mo(s) -1.66 -1.94 0.07; Mo(s) -0.82 2.39 0.08; Mo(s) 2.52 -0.48 0.07"}, "doubts": ["Some of these results are doubtful; see the notes after them."], "notes_on_the_results": {"doubts": ["In DFT 1 of its 3 starts didn't stay whole, and the lowest of those became SiH3* + SiH2*, so this minimum may be a high and short-lived one, whose energy is no guide to how strongly the face binds it."]}, "run_times": ["a search for a fragment's poses with the learned potential PET-MAD (91 atoms): 180 s on 16 vCPUs (Intel Xeon).", "relaxations with a learned potential, and not DFT (91 atoms): 18 s on one shared H100.", "rev-vdW-DF2 relaxation of a slab, 4 runs (84 to 91 atoms): 71 to 218 s each on 16 vCPUs (AMD EPYC, Intel Xeon).", "rev-vdW-DF2 single point on a slab, with a search for lower electronic states, 3 runs (84 to 91 atoms): 73 to 595 s each on 16 vCPUs (AMD EPYC, Intel Xeon).", "r²SCAN+rVV10 single point on a slab, with a search for lower electronic states, 2 runs (84 to 91 atoms): 220 to 262 s each on 16 vCPUs (AMD EPYC).", "optB88-vdW single point on a slab, with a search for lower electronic states, 2 runs (84 to 91 atoms): 70 to 376 s each on 16 vCPUs (AMD EPYC, Intel Xeon).", "RPBE single point on a slab, with a search for lower electronic states, 2 runs (84 to 91 atoms): 80 to 96 s each on 16 vCPUs (AMD EPYC).", "rev-vdW-DF2 force constants of an adsorbate by finite differences in the DFT code, 2 runs (91 atoms): 333 to 1,189 s each on 16 vCPUs (AMD EPYC, Intel Xeon)."]}